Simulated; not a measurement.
{"formula": "RbMnAlTe3", "space_group": "Cmcm", "property": "Bader charges", "method": {"name": "r²SCAN+rVV10, with Bader's analysis of the density", "program": "our DFT code", "known_error": "In our tests on over 100 crystals, our DFT code's and VASP's mean charges of an element differed by 0.01 e in the median, and by about 0.3 e at most, in perchlorates, where our DFT code's match a calculation with all the electrons."}, "notes": ["Sites are numbered by element in the order of the structure's list, and are given only where an element's atoms differ by 0.05 e or more.", "A Bader charge is not an oxidation state: in a salt it's usually smaller, and in an alloy it also counts how the atoms share the space.", "Our own script averages the atoms' charges, and gives any maximum of the density on a bond between two like atoms of a non-metal or metalloid to those atoms.", "The values leave out spin–orbit coupling.", "The remaining notes are on the crystal's structure and ground state.", "Without a U, the gap in r²SCAN+rVV10 of a compound with moments on an open d shell can be several times too narrow.", "r²SCAN+rVV10 can choose the wrong magnetic order, or give one to a crystal that really has none."], "values": {"mean_charges_e": {"Rb": 0.8, "Mn": 1.04, "Al": 2.0, "Te": -1.28}, "charges_of_unlike_sites_e": {"Te1": -1.34, "Te2": -1.25}, "mean_basin_volumes_Å3": {"Rb": 29.6, "Mn": 14.4, "Al": 8.0, "Te": 47.7}}, "structure": {"cell": {"a": 4.206, "b": 16.193, "c": 11.448}, "sites": [["Rb", "4c", 0, 0.2506, 0.25], ["Mn", "4a", 0, 0, 0], ["Al", "4c", 0, 0.5378, 0.25], ["Te", "4c", 0, 0.9356, 0.25], ["Te", "8f", 0, 0.3807, 0.5565]], "relaxed_in": "r²SCAN+rVV10", "starting_structure": "a calculated one from the Open Quantum Materials Database"}, "ground_state": {"method": "r²SCAN+rVV10", "program": "our DFT code", "energy_above_hull_meV_per_atom": 43, "magnetic_order": "antiferromagnetic"}, "run_times": {"this_property": ["Our DFT code, r²SCAN+rVV10 single point with Bader charges (12 atoms, 120 k-points, spin-polarised): 37 s on 16 vCPUs (Intel Xeon)."]}}